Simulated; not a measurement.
{"formula": "La2Au2Zn3", "space_group": "C2/m", "property": "electric field gradients and quadrupole couplings", "method": {"name": "r²SCAN", "program": "dft", "known_error": "These runs use's own PAW data, which differ from the ground state's."}, "notes": ["The gradients are for atoms at rest. Vzz is the tensor's principal value of largest size. A coupling is the size of eQVzz/h, for the isotope's tabulated quadrupole moment Q (Stone, IAEA, INDC(NDS)-0833, 2021). A site's number counts its element's sites in the structure's order.", "Spin–orbit coupling is left out, which can move the gradients at and beside Au. In our tests it moved some heavy elements' by next to nothing, and Bi's in Bi₂Se₃ by over half."], "caution": "Some of these results are doubtful; see the notes after them.", "structure": {"cell": {"a": 10.181, "b": 4.745, "c": 6.634, "beta": 107.3}, "sites": [["La", "4i", 0.3575, 0, 0.2255], ["Au", "4i", 0.3341, 0, 0.7363], ["Zn", "2a", 0, 0, 0], ["Zn", "4i", 0.0931, 0, 0.4068]], "relaxed_in": "r²SCAN", "starting_structure": "a calculated one from the Alexandria database"}, "values": {"sites": {"La": {"Vzz_1e21_V_per_m2": 7.11, "asymmetry": 0.06, "isotope": "139La", "quadrupole_coupling_size_MHz": 35.4, "highest_NQR_line_MHz": 7.59}, "Au": {"Vzz_1e21_V_per_m2": -16.3, "asymmetry": 0.72, "Vzz_axis": "along b", "isotope": "197Au", "quadrupole_coupling_size_MHz": 216, "highest_NQR_line_MHz": 117}, "Zn1": {"Vzz_1e21_V_per_m2": -3.75, "asymmetry": 0.16, "isotope": "67Zn", "quadrupole_coupling_size_MHz": 11.1, "highest_NQR_line_MHz": 3.3}, "Zn2": {"Vzz_1e21_V_per_m2": 2.04, "asymmetry": 0.52, "isotope": "67Zn", "quadrupole_coupling_size_MHz": 6.02, "highest_NQR_line_MHz": 1.73}}}, "ground_state": {"method": "r²SCAN", "program": "dft", "energy_above_hull_meV_per_atom": 50, "magnetic_order": "none"}, "notes_on_the_results": {"notes": ["By Löwdin's projections in the DFT code, Au's d orbitals hold 9.64 electrons, and dxy + dx²−y² − (dxz + dyz)/2 − dz² is −0.01, with z along the axis of Vzz. These counts move charge from anions to cations, so they compare only between sites with like neighbours, and to about 0.03 electron. A positive imbalance makes Vzz more positive, but uneven p orbitals, which aren't counted, often outweigh it.", "The gradient at Au is less sure than the known error says. Those of linear gold(I) were 11 to 38% too small, and those of square-planar gold(III) up to 1.9 mm/s off, most of all where the measured one is near zero.", "At La, Zn1 and Zn2, a coarser mesh of k-points may change the gradient by up to a quarter, or by 0.04 × 10²¹ V/m² where it is small."]}, "run_times": {"this_property": ["r²SCAN single point with electric field gradients (7 atoms, 3,072 k-points): 88 s on 16 vCPUs (Intel Xeon).", "r²SCAN single point with electric field gradients on a coarser k-mesh as a check (7 atoms, 1,280 k-points): 2.4 min on 4 vCPUs (Intel Xeon).", "r²SCAN single point (7 atoms, 576 k-points): 50 s on 4 vCPUs (AMD EPYC).", "Together these used 36 vCPU-minutes."]}}